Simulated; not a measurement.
{"formula": "La2PdO2", "space_group": "I4/mmm", "property": "electronic permittivity and Born charges", "method": {"name": "HSE06 perturbation theory, with the ions held, on the structure from r²SCAN", "program": "dft", "known_error": "In our tests of HSE06 on 19 crystals without moments, the electronic permittivity was typically 2% from the measured one, and at worst 35% too low."}, "notes": ["The indices and the reflectance, at normal incidence, hold well below the gap and above the vibrations, and the polarisability is by Clausius and Mossotti's relation. A single permittivity is a mean over directions, and the single index and the reflectance follow from the mean electronic permittivity. The principal indices are listed lowest first, and the birefringence is their spread.", "Tensors have x along a and y in the plane of a and b, and a Born tensor is that of the atom at its site's listed position, with a row for each direction of the field.", "The structure's stability wasn't tested in HSE06."], "caution": "Some of these results are doubtful; see the notes after them.", "structure": {"cell": {"a": 4, "c": 12.913}, "sites": [["La", "4e", 0, 0, 0.3471], ["Pd", "2a", 0, 0, 0], ["O", "4d", 0, 0.5, 0.25]], "relaxed_in": "r²SCAN", "starting_structure": "a calculated one from the Alexandria database"}, "values": {"electronic_permittivity": 15.6, "refractive_index": 3.95, "principal_refractive_indices": [2.633, 4.469, 4.469], "birefringence": 1.835, "reflectance_below_the_gap": 0.355, "electronic_polarisability_Å3_per_formula_unit": 20.5, "electronic_permittivity_tensor": [[20.0, 0, 0], [0, 20.0, 0], [0, 0, 6.94]], "born_charges_e": [{"site": "La", "mean": 4.36, "tensor": [[4.39, 0, 0], [0, 4.39, 0], [0, 0, 4.3]]}, {"site": "Pd", "mean": -1.82, "tensor": [[-2.15, 0, 0], [0, -2.15, 0], [0, 0, -1.14]]}, {"site": "O", "mean": -3.45, "tensor": [[-3.31, 0, 0], [0, -3.31, 0], [0, 0, -3.73]]}]}, "ground_state": {"method": "r²SCAN", "program": "dft", "energy_above_hull_meV_per_atom": 89, "magnetic_order": "none"}, "notes_on_the_results": {"notes": ["Where the gap without exact exchange is narrow or closed, as it is here, HSE06's electronic permittivity can be far off.", "The remaining notes are on the crystal's structure and ground state.", "In our tests on compounds of Rh, Ir, Pd, Pt or Au with oxygen or a halogen, so narrow a gap in r²SCAN was typically 45 to 65% narrower than HSE06's, which may itself be too wide."]}, "run_times": {"this_property": ["HSE06 single point (5 atoms, 72 k-points): 16 s on 16 vCPUs (Intel Xeon).", "HSE06 DFPT permittivity and Born charges with their ground state (5 atoms, 72 k-points, 4,000-point non-uniform k-mesh for the field's response in a reduced basis, 4×4×4 k-mesh for the exact exchange in that response): 13 min on 32 vCPUs (Intel Xeon).", "Together these used 6.8 vCPU-hours."]}}